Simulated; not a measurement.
{"formula": "NaSn(AsO4)(CO3)", "space_group": "P2_1", "property": "orbital make-up of the electronic states", "method": {"name": "r²SCAN, with Löwdin's projections of the states", "program": "our DFT code", "known_error": "In our tests on 61 crystals, our DFT code and VASP agreed within 0.05 eV on a centre and 1 point on a share nine times in ten, but another choice of orbitals often changes a share by 10 to 60% of itself, and typically moves a centre by 0.1 eV, or by 0.3 for an early metal's d and 0.7 for a metal's p."}, "notes": ["Our DFT code projects the states on free atoms' orbitals, made orthogonal by Löwdin's method, and our own script averages over energy, so counts and shares are approximate.", "A shell's centre is the mean energy of the middle 80% of its filled states, over all its element's atoms, and its marks are the means around their 10% and 90% points. Its count includes its share of the bonds, so a formally empty shell has one too.", "What a shell has below the lowest energy that is counted, as in the 2s bands of N, O and F, is left out, so its count can be short.", "Energies are from the valence-band top, and states are counted down to −12 eV, or −17 for Sn 5s and As 4s. A shell may have gaps between its marks, so its centre is a mean and needn't be a level. Weight in a distant band can pull a mark far out, and the centre too.", "The shares of the highest filled and the lowest empty state are means over any states that are degenerate with them. Those within 0.3 eV can differ, since a flatter band nearby can outweigh that state.", "The rest of the states lies in shells that aren't named, such as most elements' outer s, or in no orbital, as between the atoms. Most metals' empty p shells aren't projected on, so their neighbours' counts and shares take in part of that weight.", "These states are calculated without spin–orbit coupling, which would split Sn 5p.", "The remaining notes are on the crystal's structure and ground state.", "The gap in r²SCAN is typically 20 to 30% too narrow, by our tests."], "caution": "The crystal's structure or ground state is in some doubt; see the notes after the results.", "structure": {"cell": {"a": 5.186, "b": 6.693, "c": 9.128, "beta": 87.37}, "sites": [["Na", "2a", 0.121, 0, 0.3744], ["Sn", "2a", 0.2451, 0.2067, 0.8354], ["C", "2a", 0.3997, 0.2141, 0.5686], ["As", "2a", 0.2858, 0.709, 0.923], ["O", "2a", 0.1498, 0.2077, 0.6125], ["O", "2a", 0.1261, 0.7115, 0.0873], ["O", "2a", 0.2027, 0.5124, 0.8212], ["O", "2a", 0.2277, 0.9056, 0.8173], ["O", "2a", 0.4747, 0.1966, 0.44], ["O", "2a", 0.3978, 0.1989, 0.0364], ["O", "2a", 0.5518, 0.2351, 0.68]], "relaxed_in": "r²SCAN", "starting_structure": "a calculated one from the Materials Project"}, "values": {"filled_shells": {"Sn 5s": {"electrons_per_atom": 0.6, "centre_eV": -7.5, "lower_mark_eV": -10.0, "upper_mark_eV": -3.8}, "Sn 5p": {"electrons_per_atom": 0.9, "centre_eV": -5.11, "lower_mark_eV": -8.0, "upper_mark_eV": -2.3}, "C 2p": {"electrons_per_atom": 1.4, "centre_eV": -5.32, "lower_mark_eV": -6.3, "upper_mark_eV": -4.2}, "As 4s": {"electrons_per_atom": 0.5, "centre_eV": -9.28, "lower_mark_eV": -10.2, "upper_mark_eV": -6.8}, "As 4p": {"electrons_per_atom": 1.2, "centre_eV": -5.28, "lower_mark_eV": -7.1, "upper_mark_eV": -3.1}, "O 2p": {"electrons_per_atom": 4.9, "centre_eV": -2.87, "lower_mark_eV": -6.7, "upper_mark_eV": -0.7}}, "shares_within_0.3_eV_of_the_valence_band_top_percent": {"O 2p": 97, "Sn 5p": 1, "the rest": 2}, "shares_within_0.3_eV_of_the_conduction_band_bottom_percent": {"Sn 5s": 28, "O 2p": 26, "As 4s": 16, "Sn 5p": 2, "the rest": 27}, "shares_of_the_highest_filled_state_percent": {"O 2p": 97, "Sn 5p": 1, "the rest": 2}, "shares_of_the_lowest_empty_state_percent": {"Sn 5s": 28, "O 2p": 23, "As 4s": 15, "Sn 5p": 1, "the rest": 32}}, "ground_state": {"method": "r²SCAN", "program": "our DFT code", "energy_above_hull_meV_per_atom": 56, "magnetic_order": "none"}, "notes_on_the_results": {"notes": ["The remaining notes are on the crystal's structure and ground state.", "The crystal's relaxation moved far from the starting structure."]}, "run_times": {"this_property": ["Our DFT code, r²SCAN single point with density of states (22 atoms, 60 k-points, 594-point k-mesh for the density of states): 1.9 min on 16 vCPUs (Intel Xeon)."]}}